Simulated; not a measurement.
{"formula": "LiBa3TcO6", "space_group": "C2/c", "property": "relaxed structure and formation energy", "method": {"name": "r²SCAN", "program": "dft", "known_error": "On oxides and halides in our tests, it missed measured formation enthalpies by 0.07 eV per atom and volumes by 1% on average. Its competing phases and elements may have used any of our builds. Put on one zero, their energies agreed within 0.13 meV per atom in nine of ten, but about one magnetic run in fifty ended in another state."}, "notes": ["A learned potential took the relaxation's first steps, and DFT finished it. No distortion of lower symmetry was looked for, except any that an order of spins or orbitals brings, so the crystal may be unstable against one.", "The hull is built from a list of measured and predicted phases of these elements, in the same method. Most of those were relaxed by a learned potential and then loosely by DFT, which in a few left the potential's cell as it was.", "In our tests the cohesive energies of 22 transition metals missed by 0.4 eV per atom on average, and a compound carries its elements' errors in proportion.", "The density takes Tc's mass number as 98.", "A label such as Ba1 counts that element's sites, in the structure's order.", "The formation energy is relative to bcc Li, bcc Ba, hcp Tc and O₂ molecules.", "Technetium has no stable isotope, so this crystal is radioactive.", "r²SCAN can choose the wrong magnetic order, or give one to a crystal that really has none."], "caution": "Some of these results are doubtful; see the notes after them.", "structure": {"cell": {"a": 9.764, "b": 10.202, "c": 6.924, "beta": 95.08}, "sites": [["Li", "4e", 0, 0.7392, 0.25], ["Ba", "4e", 0, 0.1074, 0.25], ["Ba", "8f", 0.1742, 0.4289, 0.3917], ["Tc", "4c", 0.25, 0.25, 0], ["O", "8f", 0.067, 0.3399, 0.0325], ["O", "8f", 0.1428, 0.0951, 0.9136], ["O", "8f", 0.2347, 0.3136, 0.7334]], "relaxed_in": "r²SCAN", "before_relaxation": {"source": "a guess, made by putting other elements into another crystal's structure, and relaxing or resizing it with learned potentials", "space_group": "R-3c", "cell": {"a": 10.144, "c": 11.406}, "sites": [["Li", "6a", 0, 0, 0.25], ["Ba", "18e", 0.3563, 0, 0.25], ["Tc", "6b", 0, 0, 0], ["O", "36f", 0.0179, 0.1634, 0.3967]]}}, "values": {"formation_energy_eV_per_atom": -2.499, "energy_above_hull_meV_per_atom": 4, "cohesive_energy_eV_per_atom": 5.32, "band_gap_eV": 0.16, "gap_is_direct": true, "least_direct_gap_eV": 0.16, "density_g_per_cm3": 5.93, "volume_Å3_per_atom": 15.61, "magnetic_order": "ferromagnetic", "kind_of_order_is_decided_in_this_method": false, "net_moment_μB_per_formula_unit": 2.0, "dimensions_of_bonding": 3, "is_polar": false, "nearest_neighbours_Å": {"Tc–O": 1.95, "Li–O": 2.16, "Ba–O": 2.62}, "neighbours": {"Li": "6 O (2 at 2.16, 2 at 2.37 and 2 at 2.41 Å) [distorted LiO₆ trigonal prism]", "Ba1 and Ba2": "8 O at 2.62 to 2.93 Å", "Tc": "6 O (2 at 1.95, 2 at 1.96 and 2 at 2.04 Å) [TcO₆ octahedron, angles 87 to 93°]", "O1, O2 and O3": "1 Tc at 1.95 to 2.04 Å, 1 Li at 2.16 to 2.41 Å and 4 Ba at 2.62 to 2.93 Å"}, "shortest_distances_of_other_pairs_Å": {"Li–Tc": 2.87, "Ba–Tc": 3.4, "Li–Ba": 3.57, "Ba–Ba": 3.75}, "lowest_mixture_of_other_formulas": [{"formula": "Ba2TcO4", "space_group": "I4/mmm", "share_of_atoms": 0.424, "formation_energy_eV_per_atom": -2.573, "structure_is_by_analogy": true}, {"formula": "LiBa2TcO6", "space_group": "Fm-3m", "share_of_atoms": 0.303, "formation_energy_eV_per_atom": -2.407, "structure_is_by_analogy": true}, {"formula": "BaO", "space_group": "Fm-3m", "share_of_atoms": 0.182, "formation_energy_eV_per_atom": -2.759, "structure_is_from": "the Materials Project"}, {"formula": "Li2O", "space_group": "Fm-3m", "share_of_atoms": 0.091, "formation_energy_eV_per_atom": -1.982, "structure_is_from": "the Materials Project"}], "energy_above_that_mixture_meV_per_atom": 4}, "notes_on_the_results": {"notes": ["Opposed spins lay about as low or lower in the rougher runs, and that order may not have been relaxed in the structure by which parallel spins then gained, so the kind of order isn't decided.", "The crystal's relaxation began in space group R-3c with 22 atoms in the primitive cell, and didn't keep that symmetry.", "Through its 6 O, Li shares faces with 2 Tc, edges with 9 Ba, and corners with 6 Ba. Through its 8 O, each Ba shares faces with 4 Ba and 2 Tc, edges with 3 Li and 4 Ba, and corners with 2 Li, 4 Ba and 2 Tc. Through its 6 O, Tc shares faces with 2 Li and 6 Ba, and corners with 6 Ba.", "No other structure of this formula was found to lie lower.", "The band gap is direct, at the zone-boundary point k = (0, 1, 0). Both edges of the gap belong to the majority spin. Here k is in the reciprocal axes of the conventional cell.", "Without a U, the gap in r²SCAN of a compound with moments on an open d shell can be several times too narrow."]}, "run_times": {"relaxation_and_ground_state": ["The learned potential PET-MAD, first guess at the structure, which DFT may not use (22 atoms): 13 s on 4 vCPUs (Intel Xeon).", "r²SCAN single point, 3 runs (22 atoms): from 10 s (108 k-points, light settings) to 15 s (32 k-points, spin-polarised) on 4 vCPUs (AMD EPYC), summing to 39 s.", "r²SCAN single point, 22 runs (spin-polarised): from 7 s (22 atoms, 108 k-points, light settings) to 96 s (88 atoms, 32 k-points) on 16 vCPUs, summing to 11 min.", "r²SCAN relaxation, 7 runs (spin-polarised): from 13 s (22 atoms, 128 k-points, 5 steps) to 5.1 min (88 atoms, 16 k-points, 12 steps) on 16 vCPUs, summing to 13 min.", "r²SCAN single point with band energies, 2 runs (22 atoms, 120 k-points, spin-polarised): 26 s (bands at 5 k-points) and 42 s (bands at 130 k-points) on 16 vCPUs.", "Together these used 6.8 vCPU-hours."]}}